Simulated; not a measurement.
{"what": "Modifying a surface, as before an etch: added Br, on bare RuAl(110)", "coverage": "8 Br atoms in the cell, which is 8.0 per nm², or 1 for each (1×1) cell of the unreconstructed face", "series": "The coverage changes, through 1, 4, 8, 12 and 16 in the cell.", "method": "Plane-wave PAW DFT in our DFT code, with a smooth cutoff centred on 570 eV, a Γ-centred 3×3 mesh, a dipole correction, and Gaussian smearing of 0.2 eV, extrapolated to zero. Slabs and gases were relaxed in r²SCAN+rVV10. RPBE and rev-vdW-DF2 are single points on the r²SCAN+rVV10 structures and lattice, and of those only rev-vdW-DF2 has dispersion. The cell keeps the untreated lattice, so a modified layer can be strained. Energies have no zero-point, thermal or spin–orbit terms, and none is a barrier. Each slab's energy had a search for lower electronic states, spin-polarised ones included. Each gas is the lowest of a few shapes, in each functional's own lowest spin, which needn't be the measured ground state.", "starting_surface": "Al₃₂Ru₃₂, over 100.2 Å². The slab was cut from the bulk crystal, with 4 atomic layers. The lowest 2 are held at the bulk's places. In r²SCAN+rVV10 this slab is slightly lower with weak magnetic moments, which may be an artefact of the functional.", "search": "Basin hopping with short anneals, on the learned potentials PET-MAD-XS and PET-MAD-S (1.6), which have no spin, tried 15,951 structures, with the added atoms on the surface, in its bonds and beneath it. The lowest structures at a lower coverage (repeated at other sites), at a neighbouring coverage (after a further search) and with other added elements were also tried here, first on a learned potential. The surface's own atoms could move, but none was added or lost. A structure didn't count if a molecule had come off, if two like added atoms had bonded, if one lay among the held atoms, or if it stood over 6 Å above the starting top. DFT calculated 16 of them and relaxed 2, with PET-MAD-S choosing the optimiser's steps. The lowest in this cell needn't be the real surface's form, nor one that it can reach.", "known_errors": "This kind's check against measurements passed for structures, and missed for energies and levels. In r²SCAN+rVV10, 25 bond lengths of adatoms on metals, Si and Ge were off by a mean 1.3% (0.03 Å), and the commonest site was right in all 30 layers, though for I on Ni(100) the lowest structure was a rebuilt one, and not the measured overlayer. It overbound H, O, Cl and I on metals by a mean 12% of the bond to the free atom (0.41 eV in 14 cases, against a mark of 8%), and by 28% in the four with a halogen. On those 14, rev-vdW-DF2 erred by 12% and RPBE by 5%. They take the lowest calculated coverage, which can be below the measured one. In r²SCAN+rVV10, eight changes of a work function, ionisation energy or electron affinity were off by a mean 38% (0.51 eV, against a mark of 25%), and 11 of 12 measured signs were right. The largest error was 87% (2.6 eV), for O on diamond, where the search found a rebuilt layer that the real surface needn't have. Against nine measured enthalpies of reactions among main-group gases, the bare electronic energies were off by a mean 2% (0.16 eV) in r²SCAN+rVV10, 8% in RPBE, 5% in rev-vdW-DF2 and 2% in HSE06. Against four of tungsten's fluorides, which also lack spin–orbit coupling, r²SCAN+rVV10 overbound by a mean 7% (0.9 eV). Removal energies haven't been checked against measurements, and aren't etch rates. They can jump by several eV between coverages, with how well the hole heals. Of about 1,600 whose remaining atoms another calculation also reached, a fifth were over 10% lower with the rest in its lowest known form. RPBE's removal energies can be far below the others'. In one test each on Si, TiN and HfO₂, relaxing the slabs in RPBE at its own volume raised them by 1, 5 and 19% (up to 0.65 eV), which closed under a fifth of that difference. A second search, twice as hard and from another seed, ended over 0.05 eV a cell above or below the first in 3 of 78 plain overlayers, and in 33 of 76 rebuilt layers. Those 33 differed by a median 3% of the mean reaction energy (0.04 eV), and four by over 10%. On the same structures and one k-point, VASP differed from our DFT code by a mean 0.7% in both 173 reaction energies (0.01 eV) and 100 removal energies (0.03 eV).", "doubts": ["Some of these results are doubtful; see the notes after them."], "lowest_structure_in_r²SCAN+rVV10": "The added atoms lie on the surface, and break none of its back bonds.", "reaction_energies_eV (negative is downhill)": [{"reaction": "1/2 Br₂(g) → Br(surface)", "mean_from_the_starting_surface": {"r²SCAN+rVV10": -2.25, "RPBE": -1.42, "rev-vdW-DF2": -1.97}, "methods_on_its_sign": "they agree", "mean_from_4_to_8_in_the_cell": {"r²SCAN+rVV10": -2.08, "RPBE": -1.17, "rev-vdW-DF2": -1.79}}, {"reaction": "Br(g) → Br(surface)", "mean_from_the_starting_surface": {"r²SCAN+rVV10": -3.42, "RPBE": -2.53, "rev-vdW-DF2": -3.21}, "methods_on_its_sign": "they agree"}, {"reaction": "HBr(g) → Br(surface) + 1/2 H₂(g)", "mean_from_the_starting_surface": {"r²SCAN+rVV10": -1.73, "RPBE": -0.94, "rev-vdW-DF2": -1.53}, "methods_on_its_sign": "they agree"}], "taking_off_an_atom": {"about": "The energy to take one atom of the surface into the gas, alone or with ligands from within 5 Å. PET-MAD-S ranked up to 12 unlike atoms that have enough within that reach, mostly with only their own and the nearest others, and DFT relaxed what the easiest of those left behind. That had no further search, so each value is an upper bound on its reaction's energy in this cell. A lone atom was taken from a modified site. Bonds and moves are net changes, since a like atom can drop into the hole. Only these products were tried.", "from_this_surface": [{"leaves_as": "Ru(g)", "its_unpaired_electrons_in_r²SCAN+rVV10": 4, "energy_eV": {"r²SCAN+rVV10": 6.92, "RPBE": 6.05, "rev-vdW-DF2": 7.21}, "methods_on_the_sign": "they agree", "bonds_cut": {"Al–Ru": 6, "Ru–Br": 2}, "atoms_tried": 1, "largest_move_of_the_rest_Å": 0.15, "doubts": ["Some of these results are doubtful; see the notes after them."], "notes_on_the_results": {"doubts": ["It's magnetic in r²SCAN+rVV10 (5.9 μB over all atoms) but hardly or not at all in RPBE, so that may be r²SCAN's known excess of magnetism."]}}, {"leaves_as": "RuBr₄(g)", "its_unpaired_electrons_in_r²SCAN+rVV10": 4, "energy_eV": {"r²SCAN+rVV10": 8.19, "RPBE": 4.5, "rev-vdW-DF2": 7.12}, "methods_on_the_sign": "they agree", "bonds_cut": {"Ru–Br": 6, "Al–Br": 4, "Al–Ru": 6}, "its_ligands": "It had 2 of its 4 ligands, and took 2 from other atoms.", "atoms_tried": 1, "largest_move_of_the_rest_Å": 0.35, "doubts": ["Some of these results are doubtful; see the notes after them."], "with_the_rest_in_its_lowest_known_form": {"about": "Another calculation reached a lower structure of the remaining atoms, by taking Ru off the surface with added Br (4 in the cell). Getting there from this one may take several hops, which weren't calculated, or only another order of the spins.", "energy_eV": {"r²SCAN+rVV10": 7.83, "RPBE": 4.18, "rev-vdW-DF2": 6.86}, "doubts": ["Some of these results are doubtful; see the notes after them."], "notes_on_the_results": {"doubts": ["It's magnetic in r²SCAN+rVV10 (6.0 μB over all atoms) but hardly or not at all in RPBE, so that may be r²SCAN's known excess of magnetism."]}}, "notes_on_the_results": {"doubts": ["It's magnetic in r²SCAN+rVV10 (4.5 μB over all atoms) but hardly or not at all in RPBE, so that may be r²SCAN's known excess of magnetism."]}}, {"leaves_as": "AlBr₃(g)", "its_unpaired_electrons_in_r²SCAN+rVV10": 0, "energy_eV": {"r²SCAN+rVV10": 4.75, "RPBE": 1.97, "rev-vdW-DF2": 4.08}, "methods_on_the_sign": "they agree", "bonds_cut": {"Al–Ru": 6, "Ru–Br": 6, "Al–Br": 2}, "net_bonds_gained_by_the_rest": {"Ru–Ru": 2, "Al–Ru": -1}, "its_ligands": "It had 1 of its 3 ligands, and took 2 from other atoms.", "atoms_tried": 1, "largest_move_of_the_rest_Å": 0.46, "doubts": ["Some of these results are doubtful; see the notes after them."], "notes_on_the_results": {"doubts": ["It's magnetic in r²SCAN+rVV10 (6.9 μB over all atoms) but hardly or not at all in RPBE, so that may be r²SCAN's known excess of magnetism."]}}], "from_the_starting_surface": [{"leaves_as": "Ru(g)", "its_unpaired_electrons_in_r²SCAN+rVV10": 4, "energy_eV": {"r²SCAN+rVV10": 7.37, "RPBE": 6.73, "rev-vdW-DF2": 7.73}, "methods_on_the_sign": "they agree", "bonds_cut": {"Al–Ru": 6}, "atoms_tried": 1, "largest_move_of_the_rest_Å": 0.07, "doubts": ["Some of these results are doubtful; see the notes after them."], "notes_on_the_results": {"doubts": ["It's magnetic in r²SCAN+rVV10 (4.3 μB over all atoms) but hardly or not at all in RPBE, so that may be r²SCAN's known excess of magnetism."]}}]}, "the_modified_layer": {"about": "All in r²SCAN+rVV10, as means over each group. For the surface's own atoms, two numbers are the values before and after the modification. Bonds are judged by distance. A back bond joins two of the starting surface's atoms, other than H and terminal groups, and counts as broken once it's 25% longer or another atom has gone into it. ICOHP (more negative for a stronger covalent bond, and not a bond energy) and the bond order ICOBI come from our DFT code's own, still provisional projection, and compare only between bonds of the same elements. Bader's charges are left out where their basins are in doubt. Löwdin's depend on the projection, and show only trends.", "added_atoms": [{"atoms": "8 Br, bonded to 1 Al and 2 Ru", "height_over_those_Å": 2.02, "Bader_charge_e": -0.55, "Löwdin_charge_e": -0.06, "Br–Ru": {"length_Å": 2.637, "ICOHP_eV": -1.46, "ICOBI": 0.27}, "Br–Al": {"length_Å": 2.481, "ICOHP_eV": -4.02, "ICOBI": 0.51}}], "lowest_and_highest_added_atom_over_the_starting_top_Å": [2.06, 2.06], "mean_distance_to_the_nearest_like_added_atom_Å": {"Br": 3.56}, "the_surface's_atoms": [{"atoms": "8 Al, bonded to 1 Br of the added atoms", "rise_Å": -0.11, "Bader_charge_e": [1.72, 2.08], "change_of_Löwdin_charge_e": 0.1, "back_bonds_an_atom": {"before": 6.0, "kept": 6.0}, "kept_back_bonds": {"to": "Ru", "length_Å": [2.574, 2.552], "ICOHP_eV": [-1.89, -1.81], "ICOBI": [0.346, 0.302]}}, {"atoms": "8 Ru, bonded to 2 Br of the added atoms", "rise_Å": 0.12, "Bader_charge_e": [-1.83, -1.36], "change_of_Löwdin_charge_e": 0.07, "size_of_the_Hirshfeld_moment_μB": [0.3, 0.36], "back_bonds_an_atom": {"before": 6.0, "kept": 6.0}, "kept_back_bonds": {"to": "Al", "length_Å": [2.577, 2.612], "ICOHP_eV": [-1.94, -1.68], "ICOBI": [0.367, 0.292]}}], "broken_back_bonds_in_the_cell": 0, "the_cell's_net_and_summed_absolute_moments_μB": {"before": [0.01, 6.2], "after": [-7.31, 7.6], "note": "4.1 of that last sum lies on the held atoms at the slab's back, and not in the modified layer."}}, "levels_eV": {"work_function_before_and_after": {"r²SCAN+rVV10": [4.83, 4.65], "RPBE": [4.58, 4.38], "rev-vdW-DF2": [4.93, 4.7]}, "its_change": {"r²SCAN+rVV10": -0.18, "RPBE": -0.2, "rev-vdW-DF2": -0.23}}, "other_structures": {"others_that_r²SCAN+rVV10_relaxed_to_within_0.01_to_0.2_eV_a_cell": 0, "some_with_other_sites_or_bonds (which needn't be the next lowest)": [{"r²SCAN+rVV10_energy_above_this_one_eV_a_cell": 1.7, "added_atoms": "6 Br bonded to 1 Al and 2 Ru; 1 Br bonded to 1 Al; 1 Br bonded to 2 Ru. Broken bonds of the surface's own: 5. New ones: 2."}]}, "structure": {"about": "Relaxed in r²SCAN+rVV10, in Cartesian Å, and without its 32 deepest atoms.", "cell": [[11.907, 0.0, 0.0], [-5.954, 8.42, 0.0], [0.0, 0.0, 26.0]], "added": ["Br 7.44 5.19 10.36", "Br 1.49 0.98 10.36", "Br 7.44 0.98 10.36", "Br 1.49 5.19 10.36", "Br -1.49 7.44 10.36", "Br -1.49 3.23 10.36", "Br 4.46 3.23 10.36", "Br 4.46 7.44 10.36"], "others": ["Ru 5.95 0.00 8.41", "Ru 5.95 4.21 8.41", "Ru 0.00 0.00 8.41", "Ru 0.00 4.21 8.41", "Ru 2.98 4.21 8.41", "Ru 8.93 0.00 8.41", "Ru 8.93 4.21 8.41", "Ru 2.98 0.00 8.41", "Al 7.44 2.16 8.17", "Al -4.47 6.37 8.17", "Al 1.49 2.16 8.17", "Al 1.49 6.37 8.17", "Al 10.42 2.05 8.17", "Al -1.49 6.26 8.17", "Al 4.47 6.26 8.17", "Al 4.47 2.05 8.17", "Al 4.47 8.42 6.21", "Al -1.49 4.21 6.21", "Al 4.47 4.21 6.21", "Al -1.49 8.42 6.21", "Al 7.44 0.00 6.21", "Al 7.44 4.21 6.21", "Al 1.49 0.00 6.21", "Al 1.49 4.21 6.21", "Ru 2.98 2.10 6.20", "Ru 0.00 6.31 6.20", "Ru 5.95 2.10 6.20", "Ru 2.98 6.31 6.20", "Ru 8.93 2.10 6.20", "Ru 5.95 6.31 6.20", "Ru 0.00 2.10 6.20", "Ru -2.98 6.31 6.20"]}, "notes_on_the_results": {"doubts": ["It's magnetic in r²SCAN+rVV10 (7.6 μB over all atoms) but hardly or not at all in RPBE, so that may be r²SCAN's known excess of magnetism.", "Of the starting surface: It's magnetic in r²SCAN+rVV10 (6.2 μB over all atoms) but hardly or not at all in RPBE, so that may be r²SCAN's known excess of magnetism."]}, "run_times": ["r²SCAN+rVV10 relaxation of the starting surface in our DFT code, with other functionals' single points (64 atoms): 1,956 s on 16 vCPUs (AMD EPYC).", "r²SCAN+rVV10 relaxations of a gas in our DFT code, with other functionals' single points, 7 runs (1 to 5 atoms): 29 to 1,351 s each on 8 vCPUs (AMD EPYC).", "relaxations with the treatment undone, on the learned potential PET-MAD-S (1.6): 16 s on 32 vCPUs (AMD EPYC 9755).", "r²SCAN+rVV10 relaxations of the surfaces that products leave behind, in our DFT code, with other functionals' single points, 2 runs (63 to 68 atoms): 566 to 6,952 s each on 32 vCPUs (AMD EPYC, AMD EPYC 9755).", "basin hopping on the learned potentials PET-MAD-XS and PET-MAD-S (1.6), 3 runs (72 atoms): 814 to 1,071 s each on 16 vCPUs (AMD EPYC, Intel Xeon).", "r²SCAN+rVV10 relaxations of a coverage's candidates in our DFT code, with other functionals' single points (72 atoms): 6,494 s on 32 vCPUs (Intel Xeon).", "relaxations with a learned potential, and not DFT, 2 runs (72 atoms): 1 to 2 s each on one shared H100."]}